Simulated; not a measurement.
{"formula": "Sr2Pt4InAl3", "space_group": "P-4m2", "property": "plasma frequency and Fermi velocity", "method": {"name": "r²SCAN", "program": "The DFT code and BoltzTraP2 26.3.1", "known_error": "In our tests on 28 metals, its plasma frequencies missed the measured ones by 13% in the median and were mostly too high, most of all in the magnets Fe and FeSn, at 1.7 and 2.6 times the measured."}, "notes": ["BoltzTraP2 interpolated the bands from 105 irreducible k-points. The sums over the Fermi surface are at 300 K, without spin–orbit coupling. The plasma frequency is Drude's, unscreened. All electrons are taken to have one mean free path λ, which isn't calculated. Correlations that make electrons heavier are left out."], "structure": {"cell": {"a": 4.482, "c": 10.235}, "sites": [["Sr", "2g", 0, 0.5, 0.2391], ["Pt", "1a", 0, 0, 0], ["Pt", "1b", 0.5, 0.5, 0], ["Pt", "2g", 0, 0.5, 0.6415], ["In", "1c", 0.5, 0.5, 0.5], ["Al", "1d", 0, 0, 0.5], ["Al", "2g", 0, 0.5, 0.8859]], "relaxed_in": "r²SCAN", "starting_structure": "a calculated one from the Alexandria database"}, "values": {"plasma_frequency_eV": 4.96, "rms_fermi_velocity_1e5_m_per_s": 6.57, "resistivity_times_mean_free_path_1e-16_ohm_m2": 13.7, "lowest_plasma_frequency_eV": 3.57, "highest_plasma_frequency_eV": 5.52, "resistivity_times_mean_free_path_along_best_axis_1e-16_ohm_m2": 10.8, "resistivity_times_mean_free_path_along_worst_axis_1e-16_ohm_m2": 29.7}, "ground_state": {"method": "r²SCAN", "program": "dft", "energy_above_hull_meV_per_atom": 33, "magnetic_order": "none"}, "notes_on_the_results": {"notes": ["The plasma frequency is 5.52 eV in the ab plane and 3.57 along c, with a root mean square of 4.96. On their own k-mesh, these sums have 0.45 states per eV and atom at the Fermi level.", "The resistivity times λ is 10.8 × 10⁻¹⁶ Ω m² in the ab plane and 29.7 along c, with a harmonic mean of 13.7."]}, "run_times": {"this_property": ["r²SCAN single point with band energies (10 atoms, 216 k-points, bands at 50 k-points): 29 s on 4 vCPUs (AMD EPYC).", "r²SCAN single point with band energies, 2 runs (10 atoms, 216 k-points): 15 s (bands at 105 k-points) and 42 s (bands at 320 k-points) on 16 vCPUs (AMD EPYC).", "BoltzTraP2, band interpolation and Boltzmann transport, 2 runs (10 atoms, 10 bands): 8 s (105 irreducible k-points) and 9 s (50 irreducible k-points) on 4 vCPUs (AMD EPYC).", "Together these used 18 vCPU-minutes."]}}